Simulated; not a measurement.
{"formula": "Y2ScMg3", "space_group": "P4/mmm", "property": "optical response and colour of a metal", "method": {"name": "r²SCAN", "program": "dft", "known_error": "In our tests on 21 metals, its reflectance near 633 nm missed the measured one by 4 percentage points in the median, but by 19 to 28 in copper, TiN and AuAl₂, and in an earlier test by 38 in VN."}, "notes": ["The spectrum is that of independent particles, without local fields or spin–orbit coupling. The free electrons' damping isn't calculated, but taken as 0.1 eV. The transitions between bands are smeared by 0.1 eV, and their lifetimes, which would smooth peaks and dips, are left out.", "A reflectance is a flat surface's at normal incidence, and the colour is that of its mirror reflection in daylight. They and ε are means over polarisations. The film is free-standing and has that mean ε, and the sunlight is AM1.5G. The sphere is far smaller than the wavelength, and a value for a range is a mean over photon energy.", "These are the figures of the magnetic order that is given, and can change much with that order. The plasma energy and colour can be far off if the moments are false.", "The lowest plasmon is taken as the first energy at which ε₁ rises through zero with an ε₂ under 2, or under 5 if that zero is sharp. The strongest peak of energy loss can lie far higher. Over 8 eV ε₁ often grazes zero, so the plasmon can be many eV wide, and another zero could have counted. Its energy hasn't been tested against measurement."], "caution": "The crystal's structure or ground state is in some doubt; see the notes after the results.", "values": {"unscreened_plasma_energy_of_free_electrons_eV": 3.62, "least_unscreened_plasma_energy_over_polarisations_eV": 3.53, "polarisation_of_plasmon_and_onset": "none, as they are those of the mean ε", "lowest_plasmon_eV": 11.58, "interband_onset_eV": null, "reflectance_percent": {"450 nm": 57, "550 nm": 54, "633 nm": 54, "650 nm": 54}, "permittivity_at_633_nm": {"ε1": -2.1, "ε2": 17}, "interband_ε2": {"0.5 eV": 38, "0.75 eV": 21, "1 eV": 16, "1.25 eV": 20, "1.5 eV": 22, "2 eV": 17, "3 eV": 8.3, "5 eV": 5.7}, "plasmonic_quality_−ε1/ε2_at_633_nm": 0.13, "colour_CIELAB": {"L*": 78, "a*": 1, "b*": -2, "C*": 2}, "sunlight_absorbed_by_an_opaque_piece_percent": 44, "daylight_through_a_10_nm_film_percent": 28, "width_of_hyperbolic_range_eV": 0.0, "absorption_of_a_small_sphere_in_water_um2_per_um3": {"400 to 700 nm": 21, "700 to 1350 nm": 7.0}, "mean_interband_ε2_from_800_to_2500_nm": 21}, "structure": {"cell": {"a": 3.739, "c": 11.271}, "sites": [["Y", "2g", 0, 0, 0.3266], ["Sc", "1a", 0, 0, 0], ["Mg", "1d", 0.5, 0.5, 0.5], ["Mg", "2h", 0.5, 0.5, 0.1511]], "relaxed_in": "r²SCAN", "starting_structure": "a calculated one from the Alexandria database"}, "ground_state": {"method": "r²SCAN", "program": "dft", "energy_above_hull_meV_per_atom": 9, "magnetic_order": "ferromagnetic"}, "notes_on_the_results": {"notes": ["The free electrons' plasma energy is 3.62 eV (3.7 across c and 3.5 along c). The mean ε₁ first rises through zero at 1.08 eV, but with an ε₂ of 17 that is too damped to count as a plasmon. The lowest zero that is sharp, or has little loss, is the plasmon at 11.58 eV.", "Up to 8 eV, the mean ε₂ of the transitions between bands has local peaks of 22 at 1.4 eV and 6.9 at 5.7 eV. It is already over 1 at 0.3 eV, the lowest energy that is looked at, so no onset is given. A clear window, in which it stays under 1 just above the plasmon, is looked for only where the plasmon lies under 5 eV.", "Between 0.5 and 5 eV, a small sphere of it in water absorbs with its most prominent peak at 3.80 eV, where its cross-section for each volume is 87 μm² per μm³ and ε is −2.3 + 3.8i. The sphere's plasmon needs ε₁ near −3.5 and a small ε₂.", "From 4.64 eV to 5.45 eV, ε₁ is negative for one polarisation and positive for another, and that is the widest of several such stretches. But to count as hyperbolic it has to be larger in size than ε₂ in both, and no such range is 0.05 eV wide. Within that stretch it comes nearest at 4.96 eV, where ε is −1.6 + 5.9i across c and 1.1 + 5.5i along c.", "The remaining notes are on the crystal's structure and ground state.", "DFT often gives a metal weak moments that the real one lacks, so this one's may not be real."]}, "run_times": {"this_property": ["r²SCAN single point with independent-particle optics (6 atoms, 800 k-points, 400-point k-mesh for the optics, 93 bands, k·p interpolation between the k-points, spin-polarised): 91 s on 4 vCPUs (AMD EPYC)."]}}